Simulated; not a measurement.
{"formula": "Rh4GeSi3", "space_group": "Pm", "property": "relaxed structure and formation energy", "method": {"name": "r²SCAN", "program": "dft", "known_error": "On alloys and other crystals with few anions or none in our tests, it missed measured formation enthalpies by 0.05 eV per atom and volumes by 1.5% on average. Its competing phases and elements may have used any of our builds. Put on one zero, their energies agreed within 0.13 meV per atom in nine of ten, but about one magnetic run in fifty ended in another state."}, "notes": ["A learned potential took the relaxation's first steps, and DFT finished it. No distortion of lower symmetry was looked for, except any that an order of spins or orbitals brings, so the crystal may be unstable against one.", "The hull is built from a list of measured and predicted phases of these elements, in the same method. Most of those were relaxed by a learned potential and then loosely by DFT, which in a few left the potential's cell as it was.", "In our tests the cohesive energies of 22 transition metals missed by 0.4 eV per atom on average, and a compound carries its elements' errors in proportion.", "The states at the Fermi level are averaged over about 0.1 eV.", "A label such as Rh1 counts that element's sites, in the structure's order.", "The formation energy is relative to fcc Rh, diamond Ge and diamond Si.", "Our list of phases has no other structure of this formula, so none was compared."], "structure": {"cell": {"a": 5.579, "b": 3.13, "c": 6.413, "beta": 90.17}, "sites": [["Rh", "1a", 0, 0, 0], ["Rh", "1a", 0.4952, 0, 0.0907], ["Rh", "1b", 0.0054, 0.5, 0.6048], ["Rh", "1b", 0.4975, 0.5, 0.5058], ["Ge", "1a", 0.8157, 0, 0.357], ["Si", "1a", 0.315, 0, 0.741], ["Si", "1b", 0.1889, 0.5, 0.2399], ["Si", "1b", 0.6855, 0.5, 0.8569]], "relaxed_in": "r²SCAN", "before_relaxation": {"source": "a calculated one from the Open Quantum Materials Database", "space_group": "Pm", "cell": {"a": 5.628, "b": 3.145, "c": 6.466, "beta": 90.14}, "sites": [["Rh", "1a", 0, 0, 0], ["Rh", "1a", 0.495, 0, 0.0908], ["Rh", "1b", 0.0071, 0.5, 0.6049], ["Rh", "1b", 0.4988, 0.5, 0.5058], ["Ge", "1a", 0.8156, 0, 0.3564], ["Si", "1a", 0.3148, 0, 0.7418], ["Si", "1b", 0.1909, 0.5, 0.2407], ["Si", "1b", 0.6872, 0.5, 0.8564]]}}, "values": {"formation_energy_eV_per_atom": -0.766, "energy_above_hull_meV_per_atom": 10, "cohesive_energy_eV_per_atom": 5.72, "band_gap_eV": 0.0, "states_at_fermi_level_per_eV_per_atom": 0.32, "unenhanced_sommerfeld_coefficient_mJ_per_K2_per_mol_of_atoms": 0.75, "density_g_per_cm3": 8.43, "volume_Å3_per_atom": 14.0, "magnetic_order": "none", "dimensions_of_bonding": 3, "is_polar": true, "nearest_neighbours_Å": {"Rh–Si": 2.4, "Rh–Ge": 2.47}, "neighbours": {"Rh1 and Rh2": "5 Si at 2.42 to 2.52 Å, 1 Ge at 2.47 to 2.51 Å and 6 Rh at 2.82 to 3.13 Å", "Rh3": "4 Si (1 at 2.41, 2 at 2.49 and 1 at 2.56 Å), 2 Ge at 2.47 Å and 6 Rh at 2.82 to 3.13 Å", "Rh4": "4 Si (2 at 2.40, 1 at 2.42 and 1 at 2.48 Å), 2 Ge at 2.55 Å and 6 Rh at 2.82 to 3.13 Å", "Ge": "6 Rh (3 at 2.47, 1 at 2.51 and 2 at 2.55 Å) and 2 Si at 2.71 Å", "Si1 and Si3": "6 Rh at 2.40 to 2.52 Å and 2 Si at 2.70 Å", "Si2": "6 Rh at 2.42 to 2.56 Å and 2 Ge at 2.71 Å"}, "shortest_distances_of_other_pairs_Å": {"Ge–Ge": 3.13}, "lowest_mixture_of_other_formulas": [{"formula": "RhSi", "space_group": "Pnma", "share_of_atoms": 0.5, "formation_energy_eV_per_atom": -0.846, "structure_is_from": "the Materials Project"}, {"formula": "Rh2GeSi", "space_group": "P2_1/c", "share_of_atoms": 0.5, "formation_energy_eV_per_atom": -0.706, "structure_is_from": "OQMD"}], "energy_above_that_mixture_meV_per_atom": 10}, "notes_on_the_results": {"notes": ["The relaxed crystal is itself among the listed phases, one from OQMD.", "No lower state came from starting with parallel spins."]}, "run_times": {"relaxation_and_ground_state": ["The learned potential PET-MAD, first guess at the structure, which DFT may not use (8 atoms): 13 s on 4 vCPUs (AMD EPYC).", "r²SCAN single point, 4 runs (8 atoms): from 13 s (280 k-points, light settings) to 26 s (280 k-points, spin-polarised, light settings) on 4 vCPUs (AMD EPYC), summing to 80 s.", "r²SCAN single point (8 atoms, 756 k-points): 11 s on 16 vCPUs (AMD EPYC).", "r²SCAN relaxation (8 atoms, 320 k-points, 6 steps): 11 s on 16 vCPUs (AMD EPYC).", "r²SCAN single point with band energies (8 atoms, 378 k-points, bands at 516 k-points): 16 s on 16 vCPUs (AMD EPYC).", "Together these used 16 vCPU-minutes."]}}